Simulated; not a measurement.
{"formula": "Mg3HgS4", "space_group": "P-43m", "property": "point defect", "of": {"defect": "S vacancy"}, "method": {"name": "DD-RSH-CAM supercell at one k-point, with the atoms held where r²SCAN left them after a search in PBEsol, and corrected for its size", "program": "VASP 6.6.1, with our DFT code for the band gap and the permittivities, and pydefect 0.10.1 for the correction", "known_error": "Seven anion vacancies' levels were 0.2 eV from measured ones on average."}, "notes": ["Charges from +2 to 0 were calculated, in a supercell of 48 atoms whose images lie 9.9 Å apart. There, at one mean-value k-point, away from Γ, VASP relaxed eight defect structures with PBEsol, and then, with r²SCAN, the best at each charge that the defect held. A relaxation stops, often at its first step in the second functional, once it is predicted to gain under 4 meV more in the first or 8 meV in the second, and that gain is counted. One that runs out of steps may have up to 50 meV left. The size correction (after Kumagai and Oba) uses a static permittivity of 8.5.", "Only the nearest neighbours are listed, so longer bonds may be left out.", "The remaining notes are on the crystal's structure and ground state.", "The gap in r²SCAN is typically 20 to 30% too narrow, by our tests."], "caution": "Some of these results are doubtful; see the notes after them.", "structure": {"cell": {"a": 5.724}, "sites": [["Mg", "3c", 0, 0.5, 0.5], ["Hg", "1a", 0, 0, 0], ["S", "4e", 0.2587, 0.2587, 0.2587]], "relaxed_in": "r²SCAN", "starting_structure": "a calculated one, made by putting other elements into a structure from the Materials Project or the Crystallography Open Database and relaxing it with the learned potential PET-OMat"}, "values": {"host_band_gap_eV": 3.81, "stable_charges": [2, 0], "further_charges_may_be_stable": true, "transition_levels": [{"charges": "+2/0", "above_valence_band_eV": 2.23, "below_conduction_band_eV": 1.58}]}, "ground_state": {"method": "r²SCAN", "program": "our DFT code", "energy_above_hull_meV_per_atom": 34, "magnetic_order": "none"}, "notes_on_the_results": {"notes": ["VASP then ran DD-RSH-CAM on three of the defect's structures and on the perfect cell, with the atoms held. Those are the states that were stable in r²SCAN or might become so, and the hybrid hasn't tested any other charge. The valence-band top is the perfect cell's highest level, moved by r²SCAN's step from its k-point to the true top, and the gap of 3.8 eV is DD-RSH-CAM's by our DFT code. These values leave out spin–orbit coupling, which narrows the ground state's gap by 0.02 eV. DD-RSH-CAM's share of exact exchange falls from 100% at short range to 22% at long range, which is the inverse of the crystal's electronic permittivity, and is half way between at 0.4 Å.", "As the Fermi level rises through the gap, the defect's charge goes from +2 to 0. (+2/0) lies 2.23 eV above the valence-band top and 1.58 eV below the conduction-band bottom. It takes more than one electron at once (negative U), and there the charge +1 lies 0.44 eV higher. No negative state was found to be stable in the gap.", "Counting from the valence-band top, the study from r²SCAN's energies, in HSE06's gap of 3.0 eV, has (+2/0) at 1.46 eV. That puts (+2/0) 1.52 eV below HSE06's conduction-band bottom.", "At a charge of +2, its 3 nearest Mg (at first 2.45 Å away) move about 0.6 Å outwards, and its nearest Hg (at first 2.57 Å away) moves about 0.6 Å outwards. At a charge of 0, one Hg atom nearby moves 1.2 Å towards the site, and then has 3 S at 2.96 Å and 3 Mg at 3.16 Å.", "No run was made at a negative charge, since the search stops where PBEsol shows no level of the defect's own for more electrons, so such a state isn't ruled out.", "Another form of this crystal is 4 meV per atom lower, so this one may be unstable to a distortion that this supercell can't hold."]}, "run_times": {"this_property": ["Our DFT code, r²SCAN DFPT permittivity and Born charges with their ground state (8 atoms, 5×5×5 k-mesh, further k-points of its own for the field's response): 29 s on 4 vCPUs (AMD EPYC).", "Our DFT code, RPA@r²SCAN dielectric matrix at one q-point with its ground state (8 atoms, 4 k-points, 782 empty bands, 150 eV screening cutoff): 13 s on 16 vCPUs (AMD EPYC).", "Our DFT code, DD-RSH-CAM single point (8 atoms, 54 k-points): 19 s on 16 vCPUs (AMD EPYC).", "Our DFT code, DD-RSH-CAM's screened stand-in single point with band energies (8 atoms, 54 k-points, bands at 2 k-points): 31 s on 16 vCPUs (AMD EPYC).", "Our DFT code, r²SCAN single point (8 atoms, 54 k-points): 3 s on 4 vCPUs (AMD EPYC 9R45).", "Our DFT code, HSE06 single point with band energies (8 atoms, 54 k-points, bands at 2 k-points): 20 s on 16 vCPUs (AMD EPYC).", "Our DFT code, r²SCAN single point with band energies (8 atoms, 5×5×5 k-mesh, bands at 4 k-points): 5 s on 4 vCPUs (Intel Xeon 6975P-C).", "Our DFT code, r²SCAN DFPT Γ-point phonons, permittivity and Born charges with their ground state (8 atoms, 5×5×5 k-mesh, further k-points of its own for the field's response): 23 s on 16 vCPUs (AMD EPYC).", "pydefect, finite-size charge corrections, 9 runs: 2 s each on 4 vCPUs, summing to 18 s.", "Its runs, timed or not, include those on the perfect crystal, and the semilocal search for the defect's structures."]}}